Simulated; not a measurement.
{"material": "amorphous SiO₂/largely crystalline HfO₂ with an oxide layer of 50% Lu and 50% Ti", "family": "dipole layers between amorphous silica and largely crystalline hafnia", "design": {"dopant": "Lu", "codopant": "Ti", "share": 50}, "added_cations_1e14_per_cm2": {"Lu": 3.63, "Ti": 3.63}, "method": "Learned potentials made this structure. NEP89 quenched the two films, and PET-MAD relaxed them, and then, with every mass set to 25 u, melted the middle of the stack at 5000 K, held it at 3200 K for 4.5 ps, cooled it to 1400 K in 9 ps and then to 100 K, and relaxed it. r²SCAN at 500 eV (PAW, Γ point, dipole correction) then relaxed it for up to 12 steps, towards 0.12 eV/Å. Atoms tagged 0 stayed where the potentials put them, and those tagged 2 moved as one body. The undoped stacks' and crystalline oxides' values were calculated beforehand in the DFT code, with the same PAW files. A threshold shift is the vacuum step of a blank, which is the same stack with a layer of HfO₂, less this stack's.", "check_against_measurements": "This method missed its check: for six elements, differences between mean shifts were 0.32 V off, where 0.25 was allowed and predicting no change gives 0.44. That supports a large change's direction, and not its size. The other quantities are unchecked. No measured shift was compared for Lu. Measured with Ti alone, in other stacks: about +0.25 V for 1 nm of its oxide (Maeng et al., Applied Physics Letters 96, 082905, 2010).", "limits": "There is no silicon channel, gate metal or fixed charge, and the layer was put at the interface by hand. The potentials have no explicit long-range electrostatics. PET-MAD's energies favour large dipoles more than r²SCAN's do, so it probably exaggerates differences between layers. The slab's free faces can set its gap. The melt's height is fixed by an assumed volume for each oxide, which the added thickness mostly repeats.", "note": "This is one small glass. Its step scatters from glass to glass by 0.6 to 1.2 V, depending on the layer, so only the mean of many is a prediction. A state's shares are as the DFT code divides it among the atoms, and another division would give other shares.", "zero_of_the_shifts": "The blank only adds HfO₂ to HfO₂, which should shift nothing, yet its vacuum step lies 0.26 ± 0.05 V from that of the stack with no layer, for an unknown cause. So the zero of these shifts is unsure by about that much, and those from the blank were mostly more negative than the measured ones. This layer's mean shift is negative from the blank and positive from the stack with no layer, so the calculation doesn't show which way it moves a threshold.", "threshold_shift_of_all_cells_V": {"mean": -0.128, "standard_error": 0.069, "cells": 127, "mean_from_the_stack_with_no_layer": 0.135}, "r2SCAN": {"vacuum_step_hafnia_less_silica_eV": -1.818, "slab_gap_eV": 3.1, "highest_filled_state_shares": {"O": 0.94, "Si": 0.03, "Hf": 0.0, "Ti": 0.0, "Lu": 0.03}, "lowest_empty_state_shares": {"O": 0.21, "Si": 0.0, "Hf": 0.04, "Ti": 0.74, "Lu": 0.01}, "threshold_shift_V": 1.051, "largest_force_left_eV_per_angstrom": 0.118, "dopants": {"Lu": {"effective_coordination_number": 5.37, "oxygen_bond_angstrom": 2.204, "share_of_its_oxygens_on_Si": 0.43, "share_of_its_oxygens_on_Hf": 0.7}, "Ti": {"effective_coordination_number": 4.17, "oxygen_bond_angstrom": 1.856, "share_of_its_oxygens_on_Si": 0.5, "share_of_its_oxygens_on_Hf": 0.5}}, "Si_O_Si_bridges": 40, "oxygens_on_one_Si": 16, "O_O_bonds": 0}, "structure_from_the_learned_potentials": {"cell_angstrom": [10.5, 10.5, 29.0], "elements": "O Si Si O O Si Si O O Si O O O O O O Si Si O O O O O Si O O O O O Si O O Si Si Si O O O O O Si O Si O O Si O Si O O O O O O Si Si Si O Si O Si O O O O O Si Si Si O O O O O Hf O O O O O Hf O Hf O Hf O O O O Hf O O O O O Hf O Hf Hf O Hf O O Hf Hf O O O O Hf O O Hf O O Hf Hf O Hf Hf O Hf Hf O O O Hf O O O O Hf O Hf O O Hf Hf O O O O O O O O Ti O O O Ti O Lu Lu O O O O Lu Ti Lu O O Ti O O", "tags": "1000100101101101111100110000111110100111001011001001100111001011001001112222122121212212112222211222212112121122122112121111112121122112221111111111111111111111111111", "positions_angstrom": [[1.866, 3.641, 11.01], [0.858, 0.258, 6.643], [0.683, 7.931, 6.296], [0.767, 7.976, 7.926], [8.489, 3.106, 10.976], [5.648, 7.048, 6.55], [1.409, 3.101, 6.708], [3.92, 0.31, 13.359], [6.904, 7.275, 5.498], [2.869, 1.266, 12.557], [1.672, 0.546, 11.67], [8.52, 2.298, 8.171], [7.367, 9.73, 11.956], [4.937, 8.91, 11.849], [2.857, 6.079, 8.015], [2.025, 1.989, 13.768], [1.246, 8.436, 14.234], [7.877, 0.711, 11.584], [10.426, 7.069, 10.563], [1.932, 8.663, 10.164], [10.346, 3.455, 6.45], [1.143, 9.414, 5.762], [3.796, 4.557, 12.878], [0.21, 0.621, 10.943], [4.306, 6.373, 5.894], [8.108, 4.556, 6.949], [7.948, 8.412, 7.582], [8.141, 2.042, 5.698], [9.49, 0.774, 12.032], [7.804, 2.654, 9.598], [10.425, 4.564, 9.631], [2.367, 6.258, 10.75], [7.411, 6.319, 12.257], [8.178, 8.204, 5.962], [5.58, 8.152, 10.578], [1.36, 10.481, 8.166], [1.685, 6.778, 5.768], [3.816, 2.266, 11.68], [6.259, 9.231, 9.562], [1.292, 7.79, 12.723], [8.206, 0.493, 6.251], [6.148, 6.028, 7.698], [0.937, 3.302, 9.734], [6.993, 0.261, 7.346], [0.731, 9.96, 14.169], [1.39, 7.472, 11.137], [1.627, 2.932, 8.296], [8.802, 3.104, 6.774], [10.27, 9.849, 10.017], [5.395, 8.51, 7.279], [6.852, 3.969, 9.2], [0.166, 1.934, 10.041], [4.515, 7.272, 9.72], [9.749, 0.4, 6.766], [2.838, 5.842, 6.421], [3.433, 3.865, 11.447], [9.524, 5.77, 10.239], [6.512, 5.055, 12.809], [6.639, 9.308, 8.015], [1.596, 1.596, 6.075], [9.712, 3.94, 15.394], [2.412, 4.269, 6.136], [6.686, 7.072, 11.06], [7.386, 1.13, 10.076], [9.667, 7.594, 5.772], [8.064, 9.692, 5.257], [3.485, 6.052, 9.566], [0.899, 9.18, 9.017], [7.376, 5.182, 8.267], [8.438, 6.081, 9.092], [8.766, 4.974, 14.574], [4.079, 4.613, 10.119], [4.468, 6.527, 21.932], [4.138, 8.276, 23.743], [2.989, 10.027, 23.317], [6.946, 4.777, 23.697], [0.658, 6.646, 17.947], [9.391, 8.28, 23.74], [6.989, 10.03, 21.737], [0.61, 4.92, 20.0], [0.325, 1.277, 22.21], [3.171, 6.632, 17.851], [5.582, 4.776, 22.218], [0.622, 8.286, 20.109], [2.992, 3.026, 23.314], [1.694, 4.782, 23.693], [7.867, 7.242, 13.476], [6.995, 6.521, 21.735], [8.433, 1.651, 19.107], [1.782, 9.952, 19.515], [4.465, 3.027, 21.924], [4.464, 10.03, 21.932], [9.716, 6.53, 21.927], [1.693, 1.277, 23.683], [9.39, 4.782, 23.743], [9.799, 8.131, 17.17], [8.294, 8.45, 15.758], [8.245, 6.527, 23.32], [5.58, 1.279, 22.222], [9.388, 1.273, 23.738], [8.243, 3.028, 23.325], [6.269, 6.073, 15.362], [1.74, 3.031, 21.731], [2.096, 3.049, 19.623], [4.61, 4.92, 18.307], [6.995, 3.027, 21.739], [0.504, 1.128, 19.911], [9.716, 3.031, 21.935], [6.262, 3.349, 17.791], [10.084, 1.34, 17.932], [9.71, 10.027, 21.922], [6.949, 8.277, 23.689], [7.185, 3.272, 19.681], [1.74, 10.024, 21.73], [1.744, 6.526, 21.73], [4.531, 1.129, 18.544], [6.934, 9.678, 16.6], [4.134, 1.281, 23.743], [4.56, 8.164, 18.294], [2.992, 6.526, 23.318], [0.629, 3.07, 18.238], [5.12, 4.7, 14.437], [1.892, 6.638, 19.634], [0.577, 1.407, 16.112], [5.633, 4.466, 20.066], [3.652, 2.923, 18.224], [0.331, 4.781, 22.216], [3.028, 1.138, 19.899], [1.696, 8.279, 23.687], [5.659, 6.612, 18.568], [8.869, 6.296, 16.991], [8.243, 10.026, 23.319], [6.946, 1.281, 23.698], [9.978, 4.862, 18.147], [5.892, 9.757, 18.632], [4.136, 4.773, 23.738], [0.329, 8.28, 22.212], [5.578, 8.278, 22.218], [3.9, 4.917, 15.999], [8.344, 9.14, 18.166], [3.183, 8.351, 19.814], [6.926, 1.515, 12.674], [6.412, 3.165, 14.861], [0.54, 4.645, 15.983], [8.52, 4.614, 19.372], [2.722, 8.236, 14.934], [0.478, 1.274, 14.412], [5.922, 1.408, 20.045], [3.305, 10.121, 17.756], [8.127, 0.894, 16.52], [6.926, 2.34, 16.409], [0.373, 7.611, 15.356], [7.595, 10.343, 19.738], [3.942, 9.957, 15.47], [5.523, 1.011, 16.622], [5.178, 8.572, 16.441], [6.075, 9.884, 14.588], [9.725, 2.752, 14.228], [7.979, 3.453, 12.936], [7.935, 6.609, 15.221], [2.083, 6.191, 16.083], [8.743, 5.533, 11.668], [0.411, 9.9, 17.899], [5.829, 10.222, 12.88], [3.081, 4.887, 19.672], [8.935, 3.366, 16.742]]}, "structure_after_r2SCAN": {"cell_angstrom": [10.5, 10.5, 29.0], "elements": "O Si Si O O Si Si O O Si O O O O O O Si Si O O O O O Si O O O O O Si O O Si Si Si O O O O O Si O Si O O Si O Si O O O O O O Si Si Si O Si O Si O O O O O Si Si Si O O O O O Hf O O O O O Hf O Hf O Hf O O O O Hf O O O O O Hf O Hf Hf O Hf O O Hf Hf O O O O Hf O O Hf O O Hf Hf O Hf Hf O Hf Hf O O O Hf O O O O Hf O Hf O O Hf Hf O O O O O O O O Ti O O O Ti O Lu Lu O O O O Lu Ti Lu O O Ti O O", "tags": "1000100101101101111100110000111110100111001011001001100111001011001001112222122121212212112222211222212112121122122112121111112121122112221111111111111111111111111111", "positions_angstrom": [[1.746, 3.631, 10.977], [0.858, 0.258, 6.643], [0.683, 7.931, 6.296], [0.767, 7.976, 7.926], [8.43, 3.013, 10.975], [5.648, 7.048, 6.55], [1.409, 3.101, 6.708], [3.78, 0.268, 13.247], [6.904, 7.275, 5.498], [2.75, 1.264, 12.486], [1.573, 0.544, 11.598], [8.52, 2.298, 8.171], [7.277, 9.694, 11.9], [4.854, 8.828, 11.799], [2.857, 6.079, 8.015], [1.908, 1.984, 13.702], [1.032, 8.381, 14.153], [7.788, 0.674, 11.526], [10.385, 7.022, 10.513], [1.901, 8.653, 10.178], [10.346, 3.455, 6.45], [1.143, 9.414, 5.762], [3.6, 4.584, 12.803], [0.111, 0.598, 10.878], [4.306, 6.373, 5.894], [8.108, 4.556, 6.949], [7.948, 8.412, 7.582], [8.141, 2.042, 5.698], [9.401, 0.71, 11.983], [7.764, 2.625, 9.573], [10.328, 4.521, 9.555], [2.333, 6.234, 10.73], [7.32, 6.269, 12.146], [8.178, 8.204, 5.962], [5.532, 8.122, 10.512], [1.36, 10.481, 8.166], [1.685, 6.778, 5.768], [3.717, 2.268, 11.633], [6.201, 9.241, 9.544], [1.149, 7.719, 12.67], [8.206, 0.493, 6.251], [6.148, 6.028, 7.698], [0.85, 3.273, 9.688], [6.993, 0.261, 7.346], [0.655, 9.939, 14.072], [1.332, 7.432, 11.093], [1.627, 2.932, 8.296], [8.802, 3.104, 6.774], [10.214, 9.812, 9.964], [5.395, 8.51, 7.279], [6.852, 3.969, 9.2], [0.072, 1.908, 9.98], [4.467, 7.248, 9.674], [9.749, 0.4, 6.766], [2.838, 5.842, 6.421], [3.31, 3.855, 11.385], [9.474, 5.743, 10.192], [6.347, 5.054, 12.679], [6.639, 9.308, 8.015], [1.596, 1.596, 6.075], [9.473, 3.855, 15.256], [2.412, 4.269, 6.136], [6.66, 7.055, 10.937], [7.308, 1.101, 10.017], [9.667, 7.594, 5.772], [8.064, 9.692, 5.257], [3.45, 6.025, 9.548], [0.899, 9.18, 9.017], [7.376, 5.182, 8.267], [8.418, 6.117, 9.049], [8.495, 4.89, 14.483], [4.013, 4.569, 10.077], [4.032, 6.451, 21.714], [3.702, 8.2, 23.525], [2.553, 9.951, 23.099], [6.51, 4.701, 23.479], [0.369, 6.554, 17.756], [8.955, 8.204, 23.522], [6.553, 9.954, 21.52], [0.245, 4.864, 19.808], [-0.111, 1.201, 21.993], [2.871, 6.564, 17.683], [5.146, 4.7, 22.001], [0.215, 8.215, 19.868], [2.556, 2.95, 23.097], [1.258, 4.706, 23.475], [7.775, 7.201, 13.36], [6.559, 6.445, 21.518], [8.015, 1.619, 18.838], [1.396, 9.883, 19.299], [4.029, 2.951, 21.706], [4.028, 9.953, 21.715], [9.28, 6.454, 21.71], [1.257, 1.201, 23.465], [8.954, 4.706, 23.526], [9.521, 8.072, 17.062], [8.048, 8.396, 15.648], [7.809, 6.451, 23.102], [5.144, 1.203, 22.004], [8.952, 1.197, 23.521], [7.807, 2.952, 23.108], [6.013, 6.126, 15.194], [1.304, 2.955, 21.513], [1.764, 3.003, 19.43], [4.279, 4.869, 18.111], [6.559, 2.951, 21.521], [0.046, 0.993, 19.708], [9.28, 2.955, 21.717], [5.949, 3.36, 17.575], [9.717, 1.291, 17.709], [9.274, 9.951, 21.704], [6.513, 8.2, 23.471], [6.809, 3.221, 19.482], [1.304, 9.948, 21.512], [1.308, 6.45, 21.513], [4.157, 1.046, 18.354], [6.668, 9.605, 16.469], [3.698, 1.205, 23.525], [4.234, 8.098, 18.103], [2.556, 6.45, 23.1], [0.287, 2.987, 18.089], [4.925, 4.706, 14.322], [1.557, 6.575, 19.443], [0.315, 1.401, 15.951], [5.251, 4.402, 19.87], [3.331, 2.855, 18.047], [-0.105, 4.705, 21.998], [2.62, 1.067, 19.683], [1.26, 8.203, 23.47], [5.334, 6.556, 18.395], [8.563, 6.231, 16.87], [7.807, 9.95, 23.101], [6.51, 1.205, 23.48], [9.639, 4.791, 17.999], [5.564, 9.681, 18.477], [3.7, 4.697, 23.52], [-0.107, 8.204, 21.994], [5.142, 8.202, 22.001], [3.666, 4.864, 15.859], [8.054, 9.095, 18.042], [2.812, 8.301, 19.617], [6.796, 1.458, 12.592], [6.145, 3.126, 14.711], [0.28, 4.576, 15.843], [8.171, 4.536, 19.211], [2.488, 8.118, 14.87], [0.321, 1.258, 14.248], [5.531, 1.35, 19.844], [2.982, 10.038, 17.538], [7.842, 0.826, 16.312], [6.619, 2.272, 16.256], [0.09, 7.583, 15.226], [7.264, 10.304, 19.575], [3.691, 9.881, 15.309], [5.227, 0.964, 16.478], [4.921, 8.504, 16.276], [5.892, 9.836, 14.482], [9.538, 2.708, 14.067], [7.756, 3.415, 12.868], [7.713, 6.568, 15.093], [1.812, 6.116, 15.913], [8.655, 5.468, 11.591], [0.097, 9.852, 17.644], [5.707, 10.174, 12.778], [2.721, 4.824, 19.476], [8.676, 3.263, 16.582]]}, "run_times": ["melt and quench of 2 cells with the learned potential PET-MAD, 64 runs (166 atoms): 2,174 to 5,168 s each on 4 vCPUs (AMD EPYC, Intel Xeon).", "r²SCAN relaxation, 128 runs (166 atoms): 127 to 1,199 s each on 16 vCPUs (AMD EPYC, Intel Xeon).", "HSE06 single point, 3 runs (166 atoms): 508 to 997 s each on 16 vCPUs (AMD EPYC, Intel Xeon)."]}